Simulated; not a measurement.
{"formula": "Ag3AuF6", "space_group": "P2_1/c", "property": "effective masses", "method": {"name": "r²SCAN without spin–orbit coupling or phonons, as the bare bands' conductivity masses, averaged over each edge's carriers at 300 K", "program": "The DFT code and BoltzTraP2 26.3.1"}, "notes": ["A carrier's mass is the harmonic mean over directions.", "The distance to the next band is the least at one k-point, among the states within 0.1 eV of the edge.", "A density-of-states mass gives the effective density of states at 300 K, and can lie under the conductivity mass where a band isn't parabolic.", "Spin–orbit coupling on its heavy atoms can change the masses markedly.", "Coordinates of k are in the reciprocal axes of the conventional cell.", "The remaining notes are on the crystal's structure and ground state.", "r²SCAN puts Cu's and Ag's filled d levels too high, so such a compound's gap is typically 1 to 2 eV too narrow, and can close."], "caution": "Some of these results are doubtful; see the notes after them.", "structure": {"cell": {"a": 6.427, "b": 6.038, "c": 8.489, "beta": 114.68}, "sites": [["Ag", "2a", 0, 0, 0], ["Ag", "4e", 0.1921, 0.0727, 0.7272], ["Au", "2d", 0.5, 0, 0.5], ["F", "4e", 0.0834, 0.1893, 0.4147], ["F", "4e", 0.3019, 0.7381, 0.4359], ["F", "4e", 0.4097, 0.0756, 0.2557]], "relaxed_in": "r²SCAN", "starting_structure": "a calculated one from the Alexandria database"}, "values": {"electron_mass_mₑ": 2.7, "electron_masses_by_direction_mₑ": {"at 2° from [101]": 1.8, "along b": 3.3, "at 15° from [10−1]": 4.1}, "electron_density_of_states_mass_mₑ": 2.4, "effective_density_of_conduction_states_at_300_K_per_cm3": 9.3e+19, "conduction_bottom_at": "zone-boundary point k = (0.5, 0, 0)", "distance_to_the_next_conduction_band_eV": 0.1, "hole_mass_mₑ": 6.6, "hole_masses_by_direction_mₑ": {"along c": 4.7, "along b": 4.9, "normal to the bc plane": 28}, "hole_density_of_states_mass_mₑ": 8.5, "effective_density_of_valence_states_at_300_K_per_cm3": 6.3e+20, "valence_top_at": "near k = (0.17, 0, 0)", "distance_to_the_next_valence_band_eV": 0.03}, "ground_state": {"method": "r²SCAN", "program": "dft", "energy_above_hull_meV_per_atom": 49, "magnetic_order": "none"}, "notes_on_the_results": {"notes": ["HSE06 puts the valence top at Γ, so the holes' masses may differ from these.", "The gap of these bands, 0.96 eV, is well under HSE06's with spin–orbit coupling, 2.21, so their edges may be other states than the real ones, or have other shapes."], "on_the_method": {"known_error": "We have no test on bands as narrow as its holes', whose masses depend strongly on the functional, and whose real carriers often hop as small polarons."}}, "run_times": {"this_property": ["r²SCAN single point with band energies, 5 runs (20 atoms, 72 k-points): from 12 s (bands at 56 k-points) to 43 s (bands at 320 k-points) on 16 vCPUs (AMD EPYC), summing to 2.4 min.", "r²SCAN single point with band energies (20 atoms, 72 k-points, bands at 1 k-point): 18 s on 4 vCPUs (AMD EPYC).", "BoltzTraP2, band interpolation and Boltzmann transport (20 atoms, 7 bands, 464 irreducible k-points): 5 s on 4 vCPUs (AMD EPYC).", "Together these used 39 vCPU-minutes."]}}